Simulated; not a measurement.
{"formula": "Tl2MnCl2F2", "space_group": "I4/mmm", "property": "Bader charges", "method": {"name": "r²SCAN+U+rVV10 (U = 1.7 eV on Mn), with Bader's analysis of the density", "program": "our DFT code", "known_error": "In our tests on over 100 crystals, our DFT code's and VASP's mean charges of an element differed by 0.01 e in the median, and by about 0.3 e at most, in perchlorates, where our DFT code's match a calculation with all the electrons."}, "notes": ["A Bader charge is not an oxidation state: in a salt it's usually smaller, and in an alloy it also counts how the atoms share the space.", "Our own script averages the atoms' charges, and gives any maximum of the density on a bond between two like atoms of a non-metal or metalloid to those atoms.", "The values leave out spin–orbit coupling.", "The remaining notes are on the crystal's structure and ground state.", "In our tests on five chlorides and bromides, the gap in r²SCAN with a U was up to 1.5 eV too narrow. We have tested no fluoride, whose gap may be several eV too narrow.", "With spin–orbit coupling a gap in r²SCAN+U+rVV10 is usually too narrow, so it needn't be nearer the real one than the gap without.", "r²SCAN+U+rVV10 can choose the wrong magnetic order, or give one to a crystal that really has none."], "values": {"mean_charges_e": {"Tl": 0.78, "Mn": 1.58, "Cl": -0.73, "F": -0.85}, "mean_basin_volumes_Å3": {"Tl": 26.9, "Mn": 10.5, "Cl": 28.6, "F": 13.7}}, "structure": {"cell": {"a": 4.37, "c": 15.586}, "sites": [["Tl", "4e", 0, 0, 0.3699], ["Mn", "2a", 0, 0, 0], ["Cl", "4e", 0, 0, 0.1625], ["F", "4c", 0, 0.5, 0]], "relaxed_in": "r²SCAN+U+rVV10 (U = 1.7 eV on Mn)", "starting_structure": "a calculated one from the Alexandria database"}, "ground_state": {"method": "r²SCAN+U+rVV10", "program": "our DFT code", "energy_above_hull_meV_per_atom": 28, "magnetic_order": "antiferromagnetic"}, "run_times": {"this_property": ["Our DFT code, r²SCAN+U+rVV10 single point with Bader charges (14 atoms, 144 k-points, spin-polarised): 44 s on 16 vCPUs (Intel Xeon)."]}}